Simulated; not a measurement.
{"formula": "LaCuOSe", "space_group": "P4/nmm", "property": "Seebeck coefficient against doping and temperature", "of": {"carriers": "electrons"}, "method": {"name": "Boltzmann equation at a constant relaxation time, on r²SCAN's bands with spin–orbit coupling", "program": "The DFT code and BoltzTraP2 26.3.1", "known_error": "In our only tests with gaps over 1 eV in r²SCAN, on three oxides and TiCoSb, whose gaps reach 2.2 eV, it fell short of all 14 measured coefficients, typically by a third. Our checks add no k-points between the lines that a note describes, so a value can occasionally be off by several times what they show, above all where many bands cross near an edge, as in a supercell."}, "notes": ["Each mass is that of one parabolic band with as many electrons and the same conductivity or Seebeck coefficient.", "The values without an axis are for grains of all orientations side by side.", "While one sign of carrier conducts, the coefficient depends on how the relaxation time changes with energy, and not on its length. The second set of values has scattering in proportion to the density of states, which in doped crystals missed measurements by more, nearly always falling short, and sometimes had the wrong sign.", "Doping only moves the Fermi level in the static crystal's bands, which is crude at 10²¹ per cm³. Phonon drag and polarons are left out, and whether the crystal can be so doped or so heated isn't calculated.", "The remaining notes are on the crystal's structure and ground state.", "r²SCAN puts Cu's and Ag's filled d levels too high, so such a compound's gap is typically 0.6 to 1.1 eV too narrow, and can close."], "caution": "Some of these results are doubtful; see the notes after them.", "structure": {"origin_choice": 2, "cell": {"a": 4.057, "c": 8.815}, "sites": [["La", "2c", 0.25, 0.25, 0.3596], ["Cu", "2a", 0.75, 0.25, 0], ["O", "2b", 0.75, 0.25, 0.5], ["Se", "2c", 0.25, 0.25, 0.8331]], "relaxed_in": "r²SCAN", "starting_structure": "a measured one from the Crystallography Open Database"}, "values": {"net_doping_per_cm3": [1e+18, 1e+19, 1e+20, 1e+21], "seebeck_coefficient_microvolt_per_K": {"300 K": [-468, -273, -105, -26], "600 K": [-555, -358, -170, -66], "900 K": [-614, -416, -226, -109]}, "seebeck_coefficient_with_scattering_by_density_of_states_microvolt_per_K": {"300 K": [-418, -226, -75, 3], "600 K": [-508, -312, -130, 4], "900 K": [-558, -360, -170, -13]}, "seebeck_coefficient_by_axis_microvolt_per_K": {"a": {"300 K": [-469, -275, -106, -25], "600 K": [-556, -358, -170, -62], "900 K": [-612, -415, -224, -102]}, "c": {"300 K": [-447, -251, -74, -45], "600 K": [-535, -338, -163, -126], "900 K": [-642, -446, -273, -203]}}, "conductivity_over_relaxation_time_1e18_per_ohm_m_s": {"300 K": [0.046, 0.46, 4.3, 30], "600 K": [0.043, 0.42, 4.0, 28], "900 K": [0.038, 0.38, 3.6, 25]}, "conductivity_over_relaxation_time_by_axis_1e18_per_ohm_m_s": {"a": {"300 K": [0.065, 0.65, 6.2, 42], "600 K": [0.061, 0.61, 5.8, 39], "900 K": [0.054, 0.54, 5.2, 34]}, "c": {"300 K": [0.0079, 0.077, 0.57, 5.9], "600 K": [0.0059, 0.058, 0.5, 5.6], "900 K": [0.0053, 0.052, 0.5, 5.5]}}, "undoped_seebeck_coefficient_microvolt_per_K": {"900 K": -352}, "undoped_seebeck_coefficient_with_scattering_by_density_of_states_microvolt_per_K": {"900 K": -752}, "undoped_seebeck_coefficient_by_axis_microvolt_per_K": {"a": {"900 K": -356}, "c": {"900 K": -284}}, "undoped_conductivity_over_relaxation_time_1e18_per_ohm_m_s": {"900 K": 9.8e-05}, "undoped_conductivity_over_relaxation_time_by_axis_1e18_per_ohm_m_s": {"a": {"900 K": 0.00014}, "c": {"900 K": 1.5e-05}}, "undoped_carriers_of_each_sign_per_cm3": {"900 K": 1700000000000000.0}, "fermi_level_above_the_conduction_band_bottom_eV": {"300 K": [-0.07, -0.01, 0.08, 0.39], "600 K": [-0.21, -0.09, 0.06, 0.36], "900 K": [-0.36, -0.19, 0.01, 0.31]}, "conductivity_mass_in_electron_masses": {"300 K": [0.61, 0.61, 0.65, 0.95], "600 K": [0.66, 0.67, 0.7, 1.0], "900 K": [0.75, 0.75, 0.78, 1.1]}, "seebeck_mass_in_electron_masses": {"300 K": [0.82, 0.82, 0.82, 0.88], "600 K": [0.8, 0.8, 0.79, 1.1], "900 K": [0.85, 0.85, 0.86, 1.3]}, "highest_power_factor_over_relaxation_time_1e10_W_per_m_K2_s": {"300 K": 5.1, "600 K": 12, "900 K": 30}, "doping_at_that_power_factor_per_cm3": {"300 K": 6e+19, "600 K": 1e+21, "900 K": 1e+21}, "seebeck_coefficient_at_that_power_factor_microvolt_per_K": {"300 K": -142, "600 K": -66, "900 K": -109}, "with_a_coefficient_of_at_least_100_microvolt_per_K": {"highest_power_factor_over_relaxation_time_1e10_W_per_m_K2_s": {"600 K": 12}, "doping_at_that_power_factor_per_cm3": {"600 K": 1e+20}, "seebeck_coefficient_at_that_power_factor_microvolt_per_K": {"600 K": -153}}, "gap_of_these_bands_eV": 1.79}, "ground_state": {"method": "r²SCAN", "program": "dft", "energy_above_hull_meV_per_atom": 0, "magnetic_order": "none"}, "notes_on_the_results": {"notes": ["The bands have a gap of 1.79 eV, against a gap of 1.84 eV without spin–orbit coupling. r²SCAN puts empty f bands too low and filled ones too high, so these results would be unreliable if the narrow f bands of La lay near a band edge, which this calculation doesn't tell.", "Within 0.3 eV of their bottom, the conduction bands have minima at Γ (one valley) and at Γ (one valley, 0.22 eV higher).", "The sums count the calculated bands' states within 1.2 eV of the band edges, with BoltzTraP2's limit on the Fermi function's argument (fd._FD_XMAX) set to 60. For the second set, our script finds the mean squared velocity at each energy in bins of 0.005 meV, on up to eight randomly shifted k-meshes.", "BoltzTraP2 interpolated the bands from 283 k-points that symmetry leaves distinct, and misses further points near the edges by about 1 meV. The crystal's lattice planes lie up to 8.8 Å apart, so each k-point near a band edge was put on a line of 12 across the zone, at right angles to those planes. As a check, the sums were repeated with lines of half as many, and with a Fourier series that is smoother from one line to the next, each time with other random shifts. That changes the given tables of Seebeck coefficients and conductivities by 2% or less, with a coefficient's size taken as at least 86 μV/K and at most 500.", "The undoped values hang on the gap, and the coefficient above all on the assumption that electrons and holes have the same relaxation time. At 900 K they hold only for a perfect crystal, since a real one's defects can outnumber so few carriers. At 300 and 600 K so few carriers cross the gap that they aren't given.", "The highest power factor is sought among the dopings of 10¹⁷ to 10²¹ per cm³ that give the coefficient the carriers' own sign, and leave the Fermi level within 0.5 eV of the gap. At 600 and 900 K it is still rising at one of those limits. At 600 K its coefficient is under 100 μV/K in size, so the carriers' own conduction of heat would leave a poor thermoelectric."]}, "run_times": {"this_property": ["r²SCAN+SOC single point with band energies, 3 runs (8 atoms, 64 k-points): from 11 s (bands at 40 k-points) to 14 s (bands at 50 k-points) on 16 vCPUs (AMD EPYC), summing to 37 s.", "r²SCAN+SOC single point with band energies (8 atoms, 64 k-points, bands at 173 k-points): 73 s on 4 vCPUs (Intel Xeon).", "BoltzTraP2, band interpolation and Boltzmann transport, 3 runs (8 atoms, 8 bands): from 11 s to 17 s (both of those: 283 irreducible k-points) on 4 vCPUs (AMD EPYC), summing to 44 s.", "BoltzTraP2, band interpolation and search for valleys (8 atoms, 8 bands, 116 irreducible k-points): 2 s on 4 vCPUs (Intel Xeon).", "Together these used 18 vCPU-minutes."]}}